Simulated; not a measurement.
{"formula": "ZnTi(BO3)2", "space_group": "P2_1/c", "property": "point defect", "of": {"defect": "Zn vacancy"}, "method": {"name": "r²SCAN supercell at one k-point, searched from several starting structures in PBEsol, corrected for its size, and set against HSE06's band edges", "program": "VASP 6.6.1, with our DFT code for the band edges and the permittivity, and pydefect 0.10.1 for the correction", "known_error": "This sort of defect wasn't checked systematically, but donors' levels deeper than 0.1 eV were 0.4 eV from measured ones on average, and anion vacancies' 0.6 eV, and localised holes were up to 0.8 eV too deep; formation energies were 0.5 eV off for Schottky and Frenkel pairs, nearly all in halides, and a like calculation of neutral oxygen vacancies was 0.8 eV off."}, "notes": ["Charges from +2 to −2 were calculated, in a supercell of 120 atoms whose images lie 10.5 Å apart. There, at one mean-value k-point, away from Γ, VASP relaxed 40 defect structures with PBEsol, and then, with r²SCAN, the best at each charge that the defect held. A relaxation stops, often at its first step in the second functional, once it is predicted to gain under 4 meV more in the first or 8 meV in the second, and that gain is counted. One that runs out of steps may have up to 50 meV left. The size correction (after Kumagai and Oba) uses a static permittivity of 17 to 26 by axis.", "At a charge of 0 or above, the vacancy's holes can bond the anions around it in many ways. So further starting structures brought those anions together, or moved one towards the empty site. The most promising new structures, if any, were also relaxed in r²SCAN, and count where it finds them clearly lower. A still lower one isn't ruled out.", "The remaining notes are on the crystal's structure and ground state.", "In a wide-gap oxide of Ti, V, Nb, Ta, Mo or W, the gap in r²SCAN is typically 0 to 15% below the measured edge of absorption, by our tests."], "caution": "Some of these results are doubtful; see the notes after them.", "structure": {"cell": {"a": 4.433, "b": 5.65, "c": 8.614, "beta": 119.54}, "sites": [["Zn", "2a", 0, 0, 0], ["Ti", "2d", 0.5, 0, 0.5], ["B", "4e", 0.2483, 0.1294, 0.7472], ["O", "4e", 0.0642, 0.6735, 0.904], ["O", "4e", 0.2742, 0.1959, 0.9081], ["O", "4e", 0.4766, 0.5385, 0.7628]], "relaxed_in": "r²SCAN", "starting_structure": "a calculated one from the Open Quantum Materials Database"}, "values": {"host_band_gap_eV": 4.38, "stable_charges": null, "transition_levels": [{"charges": "+2/+1", "above_valence_band_eV": 0.68, "below_conduction_band_eV": 3.7}, {"charges": "+1/0", "above_valence_band_eV": null, "below_conduction_band_eV": null}, {"charges": "0/-1", "above_valence_band_eV": null, "below_conduction_band_eV": null}, {"charges": "-1/-2", "above_valence_band_eV": 1.15, "below_conduction_band_eV": 3.24, "kind": "hole localised at the defect"}], "formation_energy_with_fermi_level_at_valence_band_top_eV": {"+2": 2.25, "+1": 2.94, "0": null, "-1": 4.96, "-2": 6.11}, "formation_energy_with_fermi_level_in_mid_gap_eV": 1.73, "growth_for_these_energies": {"favours_the_defect": "most", "chemical_potentials_from_elements_at_0_K_eV": {"Zn": -2.55}, "in_equilibrium_with": ["the phases into which the crystal would decompose, in its place", "O₂ gas at 1000 K and 1 bar", "solid Zn₄B₆O₁₃ from the Materials Project", "solid ZnB₄O₇ from the Materials Project"]}, "opposite_growth": {"chemical_potentials_from_elements_at_0_K_eV": {"Zn": 0.0}, "in_equilibrium_with": ["the phases into which the crystal would decompose, in its place", "elemental Zn"], "adds_to_formation_energy_eV": 2.55}, "unpaired_electrons": {"+2": 0, "+1": 1, "0": 0, "-1": 1, "-2": 0}, "capture_of_a_carrier": {"charge_before": -1, "captures": "electron", "zero_phonon_line_eV": 3.24, "relaxation_energy_eV": 1.29, "mean_phonon_energy_meV": 82, "huang_rhys_factor": 15.7, "classical_barrier_to_nonradiative_capture_eV": 0.74, "emission_peak_if_radiative_eV": 1.95, "emission_width_at_300_K_eV": 0.8}}, "ground_state": {"method": "r²SCAN", "program": "our DFT code", "energy_above_hull_meV_per_atom": 72, "magnetic_order": "none"}, "notes_on_the_results": {"notes": ["Aligned by the mean electrostatic potential, HSE06's valence-band top lies 0.83 eV below r²SCAN's, and its conduction-band bottom 0.56 eV above r²SCAN's, whose gap is 2.99 eV with the supercell's settings. Unless it is said below, a deep level stays put while those edges move, so its depth changes by that edge's shift.", "At the level (−1/−2) the hole is localised on a single O (one with 1 B and 1 Ti neighbours). Its energy is taken from the orbital that it empties, in the distorted cell with that orbital filled, since r²SCAN would spread it out, and moves with the valence-band top from r²SCAN to HSE06.", "At a charge of −2, its 6 nearest O (at first 2.07 to 2.22 Å away) move about 0.15 Å outwards. At a charge of +1, with one unpaired electron and 87% of the atoms' spin on two O, one B atom nearby moves 1.5 Å away from the site, and then has 3 O at 1.34 to 1.46 Å, while one other B atom moves 0.8 Å, and two O have formed a bond of 1.33 Å. At a charge of +2, one B atom nearby moves 1.5 Å away from the site, and then has 3 O at 1.34 to 1.46 Å, and 3 atoms have between them formed 2 O–O bonds of 1.39 to 1.51 Å. At a charge of −1 the defect has the localised hole. 65% of its orbital is on one O, with 17% in all on two more O nearby. The first O's bond to B, of 1.35 Å, lengthens by 0.02 Å, and its bond to Ti, of 1.83 Å, lengthens by 0.26 Å.", "At a charge of 0 it or the atoms near it can rearrange, but the best such structure that was found misses being stable by 0.63 eV where it comes nearest: one O atom nearby moves 1.4 Å towards the site, and then has 1 O at 1.49 Å and 1 B at 1.51 Å.", "These energies put the crystal 72 meV per atom above its competing phases of other formulas, so it is taken as level with them, which narrows the chemical potentials' range or fixes them.", "At a charge of −1 the defect can capture an electron from the conduction-band bottom, which frees 3.24 eV. The atoms then move, by 2.2 amu^½ Å in mass-weighted distance, and give 1.29 eV to phonons, so the emission peaks at 1.95 eV. Of that relaxation, 0.34 eV is the correction for the cell's size, mostly for the ions' polarisation beyond it. The motion and its forces are only those within the cell. By the forces that set off that motion, the phonons' mean energy is 82 meV, and so the Huang–Rhys factor is 16. That makes the band 0.76 eV wide at half its height in the cold, and 0.80 eV at 300 K. The two states' parabolas cross 0.74 eV up, which is the classical barrier to capture without light. Any error in HSE06's gap passes into these energies. Stiff modes rule the phonons' mean energy, so the Huang–Rhys factor is a lower bound. The electron is taken from its band's edge, though by this method it first traps itself in this crystal, by 0.74 eV, which would lower the zero-phonon line by as much. In our tests in GaN, this method's emission peaks were 0.15 to 0.9 eV too low.", "The closed shell at a charge of 0 came out unstable beside a stable open one, from whose structure it wasn't started. So a lower form or spin of it may have been missed, and its energy and levels aren't settled. With the Fermi level at the valence-band top, Ti on Zn's site and a distant vacancy of Ti together cost 3.2 eV less, so there this vacancy may turn into such a pair. By this method a hole also traps itself in the perfect crystal, by 0.75 eV, so no more than the rest of its depth binds it to the defect.", "These numbers aren't settled, and are only for information. The charges that came out stable are +2, +1, −1 and −2. With the Fermi level at the valence-band top, the formation energy came out at 4.58 eV at a charge of 0. Counted from the valence-band top, the runs put the level (+1/−1) at 1.01 eV.", "O₂ is taken as no richer than at 1000 K and 1 bar, and all else is at 0 K. With the Fermi level less than 1.33 eV below the conduction-band bottom its energy is below zero, so it would form until it had pushed the Fermi level back. No growth is in equilibrium with so unstable a crystal. Its own atoms' chemical potentials are on average 0.07 eV higher than those that are used, and one element's may be many times that, which would shift the formation energies, but not the levels.", "The level (+2/+1) lies inside r²SCAN's own valence band, and would leave the gap if it moved with that edge to HSE06's. By this method, the last hole at a charge of +2 is bound hardly more deeply, if at all, than one that traps itself in the perfect crystal, which gains 0.75 eV with its self-interaction avoided. So it may belong or pass to the host, and that charge may not be stable. Only the nearest neighbours are listed, so longer bonds may be left out. In such a compound of Ti, HSE06's gap may be too wide as well as too narrow, and the levels' depths err with it. The edges' error also passes into the formation energies of charged states, and of those with a shallow or localised carrier."]}, "run_times": {"this_property": ["Our DFT code, r²SCAN single point (20 atoms, 48 k-points): 5 s on 4 vCPUs (AMD EPYC).", "Our DFT code, HSE06 single point with band energies (20 atoms, 36 k-points, bands at 5 k-points): 2.6 min on 16 vCPUs (Intel Xeon).", "Our DFT code, r²SCAN single point with band energies (20 atoms, 96 k-points, bands at 4 k-points): 15 s on 4 vCPUs (Intel Xeon).", "Our DFT code, r²SCAN DFPT Γ-point phonons, permittivity and Born charges with their ground state (20 atoms, 48 k-points, further k-points of its own for the field's response): 46 s on 16 vCPUs (Intel Xeon).", "pydefect, finite-size charge corrections, 42 runs: 2 to 11 s each on 4 vCPUs (AMD EPYC), summing to 2.1 min.", "Its runs, timed or not, include those on the perfect crystal, and any on an element, but not those behind its hull of competing phases."]}}